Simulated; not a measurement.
{"reaction": "Sn(iPr)4 → Sn(iPr)3 + iPr", "what": "Loss of iPr from tetraisopropyltin as a radical, in the gas", "ligands": {"iPr": "isopropyl"}, "about": "Each species is calculated as one uncharged molecule in vacuum, in its lowest form found, whatever its form in a real solid, liquid or vapour. Molecules are chosen to fill series, and some have never been made.", "series": ["Loss of iPr from M(iPr)4 as a radical, in the gas", "Loss of X from SnX4 as a radical, in the gas", "Loss of iPr from Sn(iPr)Z3 as a radical, in the gas"], "method": {"program": "The DFT code, in Gaussian basis sets, with all electrons and scalar relativity (X2C).", "structures": "Shapes, conformers and spins were searched with the learned potential OrbMol-v2. The lowest few of each spin were then relaxed in PBE0-D3(BJ), which also gave the harmonic vibrations. That used x2c-TZVPPall on C and H, and the energies' basis on other atoms.", "energies": "Single points on those structures, each with a search for lower electronic states, in x2c-TZVPPall (quadruple zeta from K on) with added diffuse functions, and with no counterpoise correction. Open shells are unrestricted, and so is a singlet where that lowers it. Each species has the spin that is lowest in ωB97M-V, which is the main method. ωB97M(2) is a double hybrid.", "CCSD(T)": "On restricted Hartree–Fock orbitals, in x2c-TZVPPall, plus MP2's change on going to x2c-QZVPPall with added diffuse functions. Hf to Hg instead have cc-pwCVTZ-PP and cc-pwCVQZ-PP, with core potentials. The valence is correlated, with any shells just under it, and the rest is frozen. It isn't extrapolated to a complete basis.", "thermal_terms": "An ideal gas at 1 bar, of rigid rotors with PBE0-D3(BJ)'s unscaled harmonic vibrations. The entropy of modes under about 100 cm⁻¹ is damped by Grimme's formula. Only one conformer counts, so entropies and free energies of floppy molecules are rough. All the methods share these terms, and the spin–orbit shift.", "charges_and_bond_orders": "Intrinsic charges and spin populations come from the DFT code's own form of intrinsic atomic orbitals, and bond orders are Wiberg–Mayer indices in similar orbitals.", "spin_orbit_coupling": "Its shift is that of self-consistent two-component PBE0, in a triple-zeta basis with spin–orbit core potentials on heavy atoms. A light degenerate radical has its first-order lowering instead, and a free F, Cl or Br atom has its hydride's shift plus that lowering (an atom's from the DFT code's built-in PBE atom)."}, "check_against_measurements": "On 36 measured main-group bond enthalpies (nearly all to H, halogens or alkyls, and none of them to Ga or In), ωB97M-V is off by a mean of 10 kJ/mol (3.1%), and passes the marks that were set beforehand. Its changes between like molecules are 18% off, and 40 of the 40 clear ones have the right sign. The other methods' mean errors are PBE0-D3(BJ) 4.7% on 39, r²SCAN-D4 5.4% on 39, ωB97M(2) 3.3%, CCSD(T) 3.3% on 38. Cases that the two ωB97M functionals were probably fitted to don't count for those.", "check_of_the_search": "Of 139 random reactions that were searched again, with 2.5 times the effort and other random starts, 0 of 263 species and 2 of 32 saddles came out over 4 kJ/mol lower. The largest fall in a barrier was 41 kJ/mol (13%). The reaction enthalpies moved by a mean of 0.1 kJ/mol (0.04%). That leaves out 1 whose repeat hadn't ended.", "products_less_reactants": {"enthalpy_at_298_K_kJ_per_mol": {"ωB97M-V": 256.6, "PBE0-D3(BJ)": 241.5, "r²SCAN-D4": 219.0, "ωB97M(2)": 262.6, "CCSD(T)": 262.0}, "agreement": "The 5 values agree on its sign. They span 44 kJ/mol, or 17% of ωB97M-V's.", "its_parts_kJ_per_mol": {"ωB97M-V electronic energy": 269.8, "spin–orbit shift": -0.3, "PBE0-D3(BJ) zero-point energy": -15.9, "heating to 298 K": 3.0}, "PBE0-D3(BJ)_entropy_at_298_K_J_per_mol_K": 207, "ωB97M-V_Gibbs_energy_at_1_bar_kJ_per_mol": {"298 K": 195, "500 K": 152, "700 K": 109}, "D3(BJ)_dispersion's_part_of_PBE0's_value_kJ_per_mol": 24.1}, "the_broken_bond_in_PBE0-D3(BJ)": {"ligand": "iPr", "distances_Å": {"Sn–C": 2.182}, "bond_order": 0.84, "relaxed_force_constant_N_per_m": 187, "ligand's_intrinsic_charge_e": -0.26, "ligand's_Bader_charge_e": -0.37, "electronic_energy_to_part_the_unrelaxed_fragments_kJ_per_mol": 292, "their_relaxation_afterwards_kJ_per_mol": {"the rest": -2, "the ligand": -36}}, "ceilings_on_the_rate": {"method": "A rough ceiling, as no path was searched: the equilibrium constant, times the rate at which the two products would rejoin if every collision of hard spheres 5 Å across did so, and at most kT/h. A barrier to rejoining, a change of spin or the need to line up makes the real rate lower, perhaps by powers of ten. It's the forward rate alone, in the high-pressure limit, so a small molecule at a reactor's pressure can be far slower, and a surface far faster. The rates aren't checked against measurements, and an error of 10 kJ/mol changes one 8-fold at 300 °C. The methods share their entropies, whose error can be tenfold too, and isn't in the spread.", "200 °C": {"log10_of_the_rate_per_s": {"ωB97M-V": -7.6, "PBE0-D3(BJ)": -5.9, "r²SCAN-D4": -3.4, "ωB97M(2)": -8.3, "CCSD(T)": -8.2}, "spread_across_methods_in_powers_of_ten": 4.8, "in_ωB97M-V": {"set_by": "the products' parting", "ΔH_kJ_per_mol": 256, "log10_of_the_prefactor_of_exp(−ΔH/RT)_per_s": 20.6}}, "300 °C": {"log10_of_the_rate_per_s": {"ωB97M-V": -2.7, "PBE0-D3(BJ)": -1.3, "r²SCAN-D4": 0.8, "ωB97M(2)": -3.2, "CCSD(T)": -3.1}, "spread_across_methods_in_powers_of_ten": 4.0, "in_ωB97M-V": {"set_by": "the products' parting", "ΔH_kJ_per_mol": 255, "log10_of_the_prefactor_of_exp(−ΔH/RT)_per_s": 20.6}}, "400 °C": {"log10_of_the_rate_per_s": {"ωB97M-V": 0.8, "PBE0-D3(BJ)": 2.0, "r²SCAN-D4": 3.7, "ωB97M(2)": 0.3, "CCSD(T)": 0.4}, "spread_across_methods_in_powers_of_ten": 3.4, "in_ωB97M-V": {"set_by": "the products' parting", "ΔH_kJ_per_mol": 254, "log10_of_the_prefactor_of_exp(−ΔH/RT)_per_s": 20.5}}}, "species": [{"species": "Sn(iPr)4", "name": "tetraisopropyltin", "formula": "C12H28Sn", "spin": "singlet", "starts_relaxed": {"by the learned potential": 32, "by DFT, until clearly higher": 2}, "in_PBE0-D3(BJ)": {"bonds_to_the_centre": [{"ligand": "iPr", "count": 4, "distances_Å": {"Sn–C": 2.178}, "bond_order": 0.83, "relaxed_force_constant_N_per_m": 188, "ligand's_intrinsic_charge_e": -0.26}], "angles_degrees": {"C–Sn–C": [108, 109, 110, 112]}, "centre's_charge_e": {"intrinsic": 1.03, "Bader": 1.51}, "dipole_moment_D": 0.15, "highest_filled_level_eV": -6.65, "orbital_gap_eV": 6.4, "zero_point_energy_kJ_per_mol": 978.1, "entropy_at_298_K_J_per_mol_K": 612, "strongest_harmonic_infrared_bands_[cm⁻¹,km/mol]": [[1499, 47], [3014, 501], [3080, 252], [3105, 88], [3113, 111]], "atoms_Å": "Sn 0.000 0.000 0.000; C -0.125 0.862 -2.988; C 0.429 1.348 -1.656; C -0.037 2.762 -1.339; H -1.216 0.812 -2.978; H 0.157 1.544 -3.800; H 0.245 -0.130 -3.253; H 1.522 1.351 -1.720; H -1.125 2.812 -1.242; H 0.245 3.459 -2.137; H 0.392 3.140 -0.407; C -2.461 1.107 1.490; C -2.120 -0.011 0.515; C -3.022 0.034 -0.710; H -3.517 1.064 1.781; H -2.292 2.092 1.046; H -1.867 1.057 2.405; H -2.273 -0.971 1.022; H -2.817 -0.778 -1.411; H -4.078 -0.038 -0.421; H -2.906 0.975 -1.255; C 2.554 1.031 1.402; C 1.106 0.709 1.737; C 1.007 -0.282 2.888; H 3.081 1.435 2.275; H 3.102 0.137 1.089; H 2.641 1.766 0.599; H 0.603 1.636 2.031; H 1.473 -1.239 2.631; H 1.520 0.093 3.781; H -0.028 -0.490 3.169; C 1.983 -2.022 -1.221; C 0.645 -2.022 -0.495; C -0.416 -2.778 -1.283; H 2.311 -3.044 -1.441; H 1.922 -1.494 -2.177; H 2.772 -1.544 -0.636; H 0.774 -2.519 0.472; H -1.368 -2.830 -0.748; H -0.610 -2.308 -2.251; H -0.096 -3.807 -1.485"}}, {"species": "Sn(iPr)3", "name": "triisopropyltin", "formula": "C9H21Sn", "spin": "doublet", "⟨S²⟩_in_ωB97M-V": 0.752, "starts_relaxed": {"by the learned potential": 32, "by DFT, until clearly higher": 2}, "in_PBE0-D3(BJ)": {"bonds_to_the_centre": [{"ligand": "iPr", "count": 3, "distances_Å": {"Sn–C": 2.202}, "bond_order": 0.85, "relaxed_force_constant_N_per_m": 164, "ligand's_intrinsic_charge_e": -0.23}], "angles_degrees": {"C–Sn–C": [107, 109]}, "centre's_charge_e": {"intrinsic": 0.7, "Bader": 1.05}, "centre's_intrinsic_spin_population": 0.8, "dipole_moment_D": 0.55, "highest_filled_level_eV": -5.11, "orbital_gap_eV": 2.75, "zero_point_energy_kJ_per_mol": 731.2, "entropy_at_298_K_J_per_mol_K": 533, "strongest_harmonic_infrared_bands_[cm⁻¹,km/mol]": [[3012, 344], [3015, 38], [3080, 134], [3108, 86], [3115, 57]], "atoms_Å": "Sn 0.000 0.000 0.000; C -2.415 0.159 1.973; C -1.841 -0.778 0.924; C -1.588 -2.170 1.485; H -2.636 1.147 1.563; H -1.727 0.300 2.810; H -3.346 -0.245 2.388; H -2.548 -0.853 0.093; H -0.832 -2.158 2.275; H -2.504 -2.584 1.926; H -1.252 -2.873 0.719; C 1.139 -2.441 -1.518; C 0.361 -1.172 -1.833; C -0.947 -1.476 -2.545; H 2.101 -2.235 -1.044; H 0.581 -3.104 -0.851; H 1.341 -3.009 -2.435; H 0.974 -0.531 -2.472; H -1.605 -2.093 -1.927; H -1.497 -0.569 -2.806; H -0.767 -2.031 -3.473; C 1.453 0.172 2.752; C 1.697 -0.363 1.351; C 2.990 0.176 0.761; H 0.565 -0.264 3.214; H 2.305 -0.048 3.407; H 1.322 1.258 2.749; H 1.752 -1.457 1.392; H 2.962 1.265 0.675; H 3.193 -0.225 -0.235; H 3.846 -0.077 1.398"}}, {"species": "iPr", "name": "isopropyl radical", "formula": "C3H7", "smiles": "C[CH]C", "spin": "doublet", "⟨S²⟩_in_ωB97M-V": 0.754}], "run_times": ["search over shapes, conformers and spins, with the learned potential OrbMol-v2, 3 runs (10 to 41 atoms): 12 to 531 s each on 4 vCPUs (AMD EPYC, Intel Xeon).", "PBE0-D3(BJ) relaxations and vibrations, in the DFT code, 2 runs (31 to 41 atoms): 514 to 530 s each on 16 vCPUs (AMD EPYC).", "single points in four functionals, with PBE0's charges and bond orders, in the DFT code, 2 runs (31 to 41 atoms): 148 to 293 s each on 16 vCPUs (AMD EPYC).", "PBE0-D3(BJ) relaxations and vibrations, in the DFT code (10 atoms): 15 s on 4 vCPUs (AMD EPYC).", "single points in four functionals, with PBE0's charges and bond orders, in the DFT code (10 atoms): 28 s on 4 vCPUs (AMD EPYC).", "PBE0 single points without and with spin–orbit coupling, in the DFT code (41 atoms): 36 s on 16 vCPUs (Intel Xeon).", "CCSD(T) in a triple-zeta basis, and MP2 in a quadruple-zeta one, in the DFT code, 2 runs (31 to 41 atoms): 92 to 94 s each on one H200.", "PBE0 single points without and with spin–orbit coupling, in the DFT code (31 atoms): 192 s on 8 vCPUs (AMD EPYC).", "PBE0 single points without and with spin–orbit coupling, in the DFT code (10 atoms): 13 s on 4 vCPUs (AMD EPYC).", "CCSD(T) in a triple-zeta basis, and MP2 in a quadruple-zeta one, in the DFT code (10 atoms): 24 s on 8 vCPUs (AMD EPYC).", "PBE0-D3(BJ) single points of the two unrelaxed fragments, in the DFT code (31 atoms): 22 s on 16 vCPUs (AMD EPYC)."]}